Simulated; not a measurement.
{"formula": "V3Ir4Zn", "space_group": "P4/mmm", "property": "electric field gradients and quadrupole couplings", "method": {"name": "r²SCAN", "program": "dft", "known_error": "These runs use the DFT code's usual PAW data, as the ground state did."}, "notes": ["The gradients are for atoms at rest. Vzz is the tensor's principal value of largest size. A coupling is the size of eQVzz/h, for the isotope's tabulated quadrupole moment Q (Stone, IAEA, INDC(NDS)-0833, 2021). A site's number counts its element's sites in the structure's order.", "Spin–orbit coupling is left out, which can move the gradients at and beside Ir. In our tests it moved some heavy elements' by next to nothing, and Bi's in Bi₂Se₃ by over half.", "The remaining notes are on the crystal's structure and ground state.", "r²SCAN can give a metal moments that are too large, or that the real one lacks, and can choose the wrong order."], "caution": "Some of these results are doubtful; see the notes after them.", "structure": {"cell": {"a": 2.794, "c": 14.092}, "sites": [["V", "1a", 0, 0, 0], ["V", "2g", 0, 0, 0.2551], ["Ir", "2h", 0.5, 0.5, 0.1246], ["Ir", "2h", 0.5, 0.5, 0.3719], ["Zn", "1b", 0, 0, 0.5]], "relaxed_in": "r²SCAN", "starting_structure": "a calculated one from the Alexandria database"}, "values": {"sites": {"V1": {"Vzz_1e21_V_per_m2": 1.17, "asymmetry": 0.65, "isotope": "51V", "quadrupole_coupling_size_MHz": 1.47, "highest_NQR_line_MHz": 0.301}, "V2": {"Vzz_1e21_V_per_m2": -1.02, "asymmetry": 0.78, "isotope": "51V", "quadrupole_coupling_size_MHz": 1.28, "highest_NQR_line_MHz": 0.257}, "Ir1": {"Vzz_1e21_V_per_m2": 12.2, "asymmetry": 0.02, "Vzz_axis": "along c", "isotope": "191Ir", "quadrupole_coupling_size_MHz": 241, "highest_NQR_line_MHz": 120}, "Ir2": {"Vzz_1e21_V_per_m2": 18.2, "asymmetry": 0.0, "Vzz_axis": "along c", "isotope": "191Ir", "quadrupole_coupling_size_MHz": 358, "highest_NQR_line_MHz": 179}, "Zn": {"Vzz_1e21_V_per_m2": null}}}, "ground_state": {"method": "r²SCAN", "program": "dft", "energy_above_hull_meV_per_atom": 25, "magnetic_order": "antiferromagnetic", "kind_of_order_is_decided_in_this_method": false}, "notes_on_the_results": {"notes": ["In 10²¹ V/m², Vzz comes out as +0.21 (asymmetry 0.83) at Zn. That isn't given as a value, since it changes much with the k-points.", "By Löwdin's projections in the DFT code, Ir1's d orbitals hold 7.96 electrons, and dxy + dx²−y² − (dxz + dyz)/2 − dz² is −0.07, with z along the axis of Vzz; Ir2's d orbitals hold 8.12 electrons, and dxy + dx²−y² − (dxz + dyz)/2 − dz² is −0.08, with z along the axis of Vzz. These counts move charge from anions to cations, so they compare only between sites with like neighbours, and to about 0.03 electron. A positive imbalance makes Vzz more positive, but uneven p orbitals, which aren't counted, often outweigh it.", "The gradient at Ir1 and Ir2 is less sure than the known error says.", "At V1 and V2, a coarser mesh of k-points may change the gradient by up to a quarter, or by 0.04 × 10²¹ V/m² where it is small.", "The gradients are those of the magnetic state, whose order, uneven filling of the orbitals or slight distortion can give a site a gradient or an asymmetry that the structure's symmetry forbids. Where it makes a site's atoms differ, the largest is given. Vzz runs from +10.6 to +12.2 at Ir1 and from +16.3 to +18.2 at Ir2. An NQR line leaves out the hyperfine field of that order, which would split it.", "Where the asymmetry is near 1, Vzz's sign and axis say little.", "The remaining notes are on the crystal's structure and ground state.", "The magnetic order is undecided, since the lowest states are too close to rank with confidence.", "In its magnetic order, a distortion strains the crystal by up to 0.2% and shifts atoms by up to 0.03 Å, which is averaged out in the structure that is given."]}, "run_times": {"this_property": ["r²SCAN single point with electric field gradients (32 atoms, 240 k-points, spin-polarised): 8.6 min on 16 vCPUs (Intel Xeon).", "r²SCAN single point with electric field gradients on a coarser k-mesh as a check (32 atoms, 132 k-points, spin-polarised): 3.3 min on 16 vCPUs (Intel Xeon).", "r²SCAN single point (32 atoms, 256 k-points, spin-polarised): 3.3 min on 16 vCPUs (AMD EPYC).", "Together these used 4.1 vCPU-hours."]}}